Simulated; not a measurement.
{"formula": "C4H8Cl3MoO2", "space_group": "P-1", "property": "relaxed structure and formation energy", "method": {"name": "r²SCAN+rVV10", "program": "dft", "known_error": "On molecular and organic crystals with hydrogen in our tests, none with a Hubbard U, it put 14 formation energies 0.1 eV per atom below their measured enthalpies, and made volumes 5% too small, on average. Its competing phases and elements may have used any of our builds. Put on one zero, their energies agreed within 0.13 meV per atom in nine of ten, but about one magnetic run in fifty ended in another state."}, "notes": ["The hull is built from a list of measured and predicted phases of these elements, in the same method. Most of those were relaxed by a learned potential and then loosely by DFT, which in a few left the potential's cell as it was.", "In our tests the cohesive energies of 22 transition metals missed by 0.4 eV per atom on average, and a compound carries its elements' errors in proportion.", "The formation energy leaves out zero-point energy, which matters with so much hydrogen.", "The cohesive energy is relative to free atoms, and not to free molecules.", "An organic compound can lie far above the hull and still keep, since its bonds change only over high barriers.", "The groups are judged by their atoms' distances, and leave out bonds to metals.", "A label such as H1 counts that element's sites, in the structure's order.", "The formation energy is relative to bcc Mo, H₂ molecules, graphite, O₂ molecules and Cl₂ molecules.", "Our list of phases has no other structure of this formula, so none was compared.", "Its gap is called direct or indirect in the zone of the magnetic cell, which is twice as large as the crystal's primitive cell and folds its bands.", "Without a U, the gap in r²SCAN+rVV10 of a compound with moments on an open d shell can be several times too narrow.", "r²SCAN+rVV10 can choose the wrong magnetic order, or give one to a crystal that really has none."], "structure": {"cell": {"a": 6.801, "b": 7.782, "c": 8.532, "alpha": 69.64, "beta": 86.51, "gamma": 86.74}, "sites": [["Mo", "2i", 0.0452, 0.4181, 0.252], ["H", "2i", 0.0234, 0.2014, 0.7063], ["H", "2i", 0.1096, 0.1217, 0.9152], ["H", "2i", 0.3495, 0.1613, 0.5898], ["H", "2i", 0.3547, 0.9747, 0.7807], ["H", "2i", 0.3641, 0.7774, 0.2801], ["H", "2i", 0.4291, 0.4996, 0.6148], ["H", "2i", 0.4394, 0.4835, 0.828], ["H", "2i", 0.4897, 0.8425, 0.0808], ["C", "2i", 0.1478, 0.1943, 0.7834], ["C", "2i", 0.3398, 0.1234, 0.7259], ["C", "2i", 0.4023, 0.4126, 0.7447], ["C", "2i", 0.4926, 0.2213, 0.7847], ["O", "2i", 0.1684, 0.4718, 0.3894], ["O", "2i", 0.1879, 0.3847, 0.7679], ["Cl", "2i", 0.1664, 0.8003, 0.5801], ["Cl", "2i", 0.1761, 0.6379, 0.9959], ["Cl", "2i", 0.2595, 0.1951, 0.206]], "relaxed_in": "r²SCAN+rVV10", "before_relaxation": {"source": "a measured one from the Crystallography Open Database", "space_group": "P-1", "cell": {"a": 6.883, "b": 7.834, "c": 8.594, "alpha": 70.37, "beta": 86.66, "gamma": 86.51}, "sites": [["Mo", "2i", 0.041, 0.4191, 0.2467], ["H", "2i", 0.0404, 0.191, 0.714], ["H", "2i", 0.1131, 0.1212, 0.9007], ["H", "2i", 0.3452, 0.1525, 0.6053], ["H", "2i", 0.3538, 0.9882, 0.7794], ["H", "2i", 0.3839, 0.7799, 0.277], ["H", "2i", 0.4339, 0.4847, 0.6309], ["H", "2i", 0.4449, 0.4681, 0.8222], ["H", "2i", 0.4898, 0.8375, 0.0955], ["C", "2i", 0.1478, 0.1935, 0.7848], ["C", "2i", 0.3376, 0.1214, 0.727], ["C", "2i", 0.4001, 0.4092, 0.746], ["C", "2i", 0.4899, 0.2196, 0.7847], ["O", "2i", 0.1642, 0.4764, 0.3804], ["O", "2i", 0.1873, 0.383, 0.7697], ["Cl", "2i", 0.163, 0.7943, 0.5812], ["Cl", "2i", 0.1741, 0.6349, 0.995], ["Cl", "2i", 0.2544, 0.1956, 0.2061]]}}, "values": {"formation_energy_eV_per_atom": -0.613, "energy_above_hull_meV_per_atom": 103, "cohesive_energy_eV_per_atom": 4.23, "band_gap_eV": 1.68, "gap_is_direct": false, "least_direct_gap_eV": 1.69, "density_g_per_cm3": 2.28, "volume_Å3_per_atom": 11.73, "magnetic_order": "antiferromagnetic", "kind_of_order_is_decided_in_this_method": true, "net_moment_μB_per_formula_unit": 0.0, "covalent_groups_of_non_metals_per_formula_unit": {"C4H8O": 1}, "dimensions_of_bonding": 0, "is_polar": false, "nearest_neighbours_Å": {"H–C": 1.09, "C–O": 1.48, "Mo–O": 1.66, "Mo–Cl": 2.31}, "neighbours": {"Mo": "2 O at 1.66 and 2.11 Å and 4 Cl (3 at 2.31 to 2.41 and 1 at 2.83 Å) [MoO₂Cl₄ octahedron, uneven bonds, angles 77 to 103°]", "H1, H2, H3, H4, H5, H6, H7 and H8": "1 C at 1.09 Å", "C1 and C3": "2 H at 1.09 Å (110 to 111° apart), 1 O at 1.48 Å and 1 C at 1.51 Å (O–C–C 104°)", "C2 and C4": "2 H at 1.09 Å (108 to 109° apart) and 2 C at 1.51 to 1.53 Å (C–C–C 102 to 103°)", "O1": "1 Mo at 1.66 Å", "O2": "2 C at 1.48 Å (110° apart) and 1 Mo at 2.11 Å", "Cl1 and Cl3": "1 Mo at 2.31 to 2.33 Å", "Cl2": "2 Mo at 2.41 and 2.83 Å (103° apart)"}, "shortest_distances_of_other_pairs_Å": {"Mo–C": 3.14}, "lowest_mixture_of_other_formulas": [{"formula": "(H3O)Cl·2H2O", "space_group": "Cc", "share_of_atoms": 0.333, "formation_energy_eV_per_atom": -1.036, "structure_is_from": "the Materials Project"}, {"formula": "CH4", "space_group": "I-43m", "share_of_atoms": 0.29, "formation_energy_eV_per_atom": -0.258, "structure_is_from": "the Materials Project"}, {"formula": "MoCl3", "space_group": "C2/m", "share_of_atoms": 0.182, "formation_energy_eV_per_atom": -1.265, "structure_is_from": "the Materials Project"}, {"formula": "C", "share_of_atoms": 0.164}, {"formula": "MoO2", "space_group": "P2_1/c", "share_of_atoms": 0.03, "formation_energy_eV_per_atom": -2.156, "structure_is_from": "the Materials Project"}], "energy_above_that_mixture_meV_per_atom": 103}, "measured": ["Measured at 100 K: a = 6.883 Å, b = 7.834 Å, c = 8.594 Å, α = 70.37°, β = 86.66° and γ = 86.51° (Favero et al., Dalton transactions, 2014; COD 7028245). The relaxed volume is 3.0% smaller. In the measured cell, the relaxed fractional coordinates put every atom but H within 0.08 Å of its measured place, and every H within 0.16 Å. A measured place of H is often rough, above all where it was found with X-rays, which hardly see H and put it too near the atom that it is bonded to.", "Measured: volume 12.09 Å³/atom (100 K, diffraction)."], "notes_on_the_results": {"notes": ["DFT reaches this structure both by itself and after a learned potential has taken the relaxation's first steps. No distortion of lower symmetry was looked for, except any that an order of spins or orbitals brings, so the crystal may be unstable against one.", "Through its 2 O and 4 Cl, Mo shares an edge with 1 Mo. That count leaves out C.", "The strongest bonds, judged by their lengths, form separate Mo₂H₁₆C₈O₄Cl₆ groups, and the shortest contact between those is H–H at 2.13 Å. Between atoms other than H it is O–O at 2.99 Å."]}, "run_times": {"relaxation_and_ground_state": ["The learned potential PET-MAD, first guess at the structure, which DFT may not use (36 atoms): 30 s on 4 vCPUs (AMD EPYC).", "r²SCAN+rVV10 single point, 25 runs: from 6 s (36 atoms, 18 k-points, light settings) to 16 s (72 atoms, 12 k-points, spin-polarised, light settings) on 16 vCPUs (AMD EPYC), summing to 4.5 min.", "r²SCAN+rVV10 relaxation, 5 runs (spin-polarised): from 22 s (36 atoms, 18 k-points, 8 steps) to 53 s (72 atoms, 48 k-points, 2 steps) on 16 vCPUs (AMD EPYC), summing to 3.1 min.", "r²SCAN+rVV10 single point with band energies, 2 runs (72 atoms, 48 k-points, spin-polarised): 1.7 min (bands at 70 k-points) and 2.0 min (bands at 66 k-points) on 16 vCPUs (AMD EPYC).", "Together these used 3.1 vCPU-hours."]}}